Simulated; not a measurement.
{"formula": "CeC2", "space_group": "I4/mmm", "property": "relaxed structure and ground state", "method": {"name": "revPBE", "program": "dft", "in_general": "The crystal is relaxed with density functional theory in a plane-wave PAW code, using revPBE, a GGA functional, with spin. DFT starts from a learned potential's guess (PET-MAD or PET-OMat) where that lies near the starting structure, and from the starting structure too where the guess goes far. A few collinear magnetic orders are tried wherever a moment survives, and the relaxation keeps the starting symmetry unless such an order lowers it. All this is at 0 K, for perfectly ordered crystals, without zero-point energy, spin–orbit coupling, a Hubbard U or long-range dispersion forces."}, "notes": ["Ce's 4f electrons are in the valence. Functionals often place such levels poorly, and we haven't tested revPBE on them.", "This is the lowest state found from six collinear starts."], "caution": "Some of these results are doubtful; see the notes after them.", "values": {"volume_Å3_per_atom": 15.26, "density_g_per_cm3": 5.95, "formation_energy_eV_per_atom": -0.16, "band_gap_eV": 0.0, "magnetic_order": "none"}, "structure": {"cell": {"a": 3.8, "c": 6.341}, "sites": [["Ce", "2a", 0, 0, 0], ["C", "4e", 0, 0, 0.3964]], "relaxed_in": "revPBE", "starting_structure": "a measured one from the Crystallography Open Database", "before_relaxation": {"space_group": "I4/mmm", "cell": {"a": 3.875, "c": 6.477}, "sites": [["Ce", "2a", 0, 0, 0], ["C", "4e", 0, 0, 0.4011]]}}, "measured": ["Measured at an unlisted temperature: a = 3.875 Å and c = 6.477 Å (Atoji, Journal of Chemical Physics 46, 1891, 1967; COD 1528322). The relaxed volume is 5.8% smaller. In the measured cell, the relaxed fractional coordinates put every atom within 0.03 Å of its measured place. One C atom's nearest C in the measured crystal lies at 1.28 Å, and in the relaxed one those two lie 1.31 Å apart. Either the calculation or the measurement may be at fault, since published coordinates are often much less sure than the cell."], "notes_on_the_results": {"notes": ["Relaxed CeC₂: space group I4/mmm, 3 atoms in the primitive cell, 15.26 Å³ per atom, 5.95 g/cm³", "Neighbours: Ce has 10 C (2 at 2.51 and 8 at 2.77 Å) and 4 Ce at 3.80 Å. C has 1 C at 1.31 Å and 5 Ce (1 at 2.51 and 4 at 2.77 Å).", "Formation energy: −0.160 eV per atom, from fcc Ce (space group Fm-3m) and graphite (space group P6_3/mmc).", "Magnetism: undecided, since the lowest states are too close to rank with confidence. One has a net moment of 0.3 μB per formula unit, and the results here are for another, which has no moments.", "Band gap (revPBE): none, so it is a metal. The density of states at the Fermi level, averaged over about 0.1 eV, is 1.42 per eV per atom."]}, "run_times": {"this_calculation": ["revPBE single point, 12 runs: from 2 s (3 atoms, 10×10×10 k-mesh, light settings) to 58 s (6 atoms, 2,400 k-points, spin-polarised) on 4 vCPUs, summing to 2.5 min.", "revPBE relaxation, 2 runs (3 atoms): 15 s (800 k-points, 6 steps) and 42 s (4,800 k-points, 4 steps) on 4 vCPUs (Intel Xeon).", "revPBE relaxation, 2 runs (3 atoms, 4,800 k-points, spin-polarised, 4 steps): 20 to 37 s each on 16 vCPUs.", "revPBE single point with band energies (3 atoms, 10×10×10 k-mesh, bands at 424 k-points): 3 s on 4 vCPUs (Intel Xeon).", "Together these used 29 vCPU-minutes."]}}